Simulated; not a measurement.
{"formula": "Ca4NTe2", "space_group": "I4/mmm", "property": "Bader charges", "method": {"name": "r²SCAN+rVV10, with Bader's analysis of the density", "program": "our DFT code", "known_error": "In our tests on over 100 crystals, our DFT code's and VASP's mean charges of an element differed by 0.01 e in the median, and by about 0.3 e at most, in perchlorates, where our DFT code's match a calculation with all the electrons."}, "notes": ["A Bader charge is not an oxidation state: in a salt it's usually smaller, and in an alloy it also counts how the atoms share the space.", "Our own script averages the atoms' charges, and gives any maximum of the density on a bond between two like atoms of a non-metal or metalloid to those atoms.", "Electrons between the atoms, as in an electride, count as an atom's unless the density has a maximum there.", "The values leave out spin–orbit coupling."], "structure": {"cell": {"a": 4.776, "c": 15.707}, "sites": [["Ca", "4c", 0, 0.5, 0], ["Ca", "4e", 0, 0, 0.1545], ["N", "2a", 0, 0, 0], ["Te", "4e", 0, 0, 0.3568]], "relaxed_in": "r²SCAN+rVV10", "starting_structure": "a calculated one from the Alexandria database"}, "values": {"mean_charges_e": {"Ca": 1.36, "N": -2.03, "Te": -1.7}, "mean_basin_volumes_Å3": {"Ca": 14.6, "N": 18.8, "Te": 50.9}}, "ground_state": {"method": "r²SCAN+rVV10", "program": "our DFT code", "energy_above_hull_meV_per_atom": 74, "magnetic_order": "none"}, "run_times": {"this_property": ["Our DFT code, r²SCAN+rVV10 single point with Bader charges (7 atoms, 512 k-points): 20 s on 4 vCPUs (AMD EPYC)."]}}